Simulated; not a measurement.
{"formula": "AgInTe2", "space_group": "I-42d", "property": "the gap in a hybrid made for molecules, with unscreened exchange at long range", "method": {"name": "a long-range corrected hybrid, starting from the crystal as relaxed in r²SCAN+rVV10", "program": "dft", "settings": {"hybrid": "CAM-B3LYP"}, "run_in": "CAM-B3LYP", "as_run": ["The DFT code calculated the crystal as relaxed in r²SCAN+rVV10, with no atom moved, in CAM-B3LYP, which has 19% exact exchange at short range and 65% at long range, with parameters fitted to molecules."], "in_general": "CAM-B3LYP (Yanai et al., 2004) and LC-ωPBE (Vydrov and Scuseria, 2006) lack a crystal's screening. Spin–orbit coupling and zero-point motion are left out. Allowing for those, in our tests CAM-B3LYP's gaps were 1 to 3 eV too wide in semiconductors and main-group oxides, and LC-ωPBE's 4 to 5, reaching 5 and 7 with partly filled d shells. CAM-B3LYP was within about 1 eV in alkali halides and alkaline-earth fluorides. The DFT code gives the levels and the moments. Our own scripts find the band edges, taking levels between the k-mesh's points from a like hybrid of shorter range.", "caveats": ["Spin–orbit coupling, which is left out, may narrow this gap. In our tests on 257 tellurides, pooled over methods from PBE and r²SCAN to hybrids and G₀W₀, it took 0.2 eV off the gap in the median, and up to 0.6."]}, "notes": ["The DFT code calculated the crystal as relaxed in r²SCAN+rVV10, with no atom moved, in CAM-B3LYP, which has 19% exact exchange at short range and 65% at long range, with parameters fitted to molecules."], "structure": {"cell": {"a": 6.481, "c": 12.74}, "sites": [["Ag", "4a", 0, 0, 0], ["In", "4b", 0, 0, 0.5], ["Te", "8d", 0.2459, 0.25, 0.125]], "relaxed_in": "r²SCAN+rVV10", "starting_structure": "a measured one from the Crystallography Open Database"}, "values": {"band_gap_by_CAM-B3LYP_in_eV": 3.22}, "notes_on_the_results": {"notes": ["Band gap (CAM-B3LYP): 3.22 eV, direct, at Γ. Spin–orbit coupling, which is left out, may narrow this gap. In our tests on 257 tellurides, pooled over methods from PBE and r²SCAN to hybrids and G₀W₀, it took 0.2 eV off the gap in the median, and up to 0.6. r²SCAN+rVV10's own gap is 0.56 eV, and direct."]}, "run_times": {"this_calculation": ["CAM-B3LYP single point (8 atoms, 75 k-points): 54 s on 16 vCPUs (AMD EPYC)."]}}